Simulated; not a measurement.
{"formula": "Li8As2Se", "space_group": "Immm", "property": "Bader charges", "method": {"name": "r²SCAN, with Bader's analysis of the density", "program": "our DFT code", "known_error": "In our tests on over 100 crystals, our DFT code's and VASP's mean charges of an element differed by 0.01 e in the median, and by about 0.3 e at most, in perchlorates, where our DFT code's match a calculation with all the electrons."}, "notes": ["A Bader charge is not an oxidation state: in a salt it's usually smaller, and in an alloy it also counts how the atoms share the space.", "Our own script averages the atoms' charges, and gives any maximum of the density on a bond between two like atoms of a non-metal or metalloid to those atoms.", "The remaining notes are on the crystal's structure and ground state.", "The gap in r²SCAN is typically 20 to 30% too narrow, by our tests."], "values": {"mean_charges_e": {"Li": 0.86, "As": -2.53, "Se": -1.84}, "mean_basin_volumes_Å3": {"Li": 3.8, "As": 47.7, "Se": 44.4}}, "structure": {"cell": {"a": 4.317, "b": 6.021, "c": 13.064}, "sites": [["Li", "4g", 0, 0.278, 0], ["Li", "4i", 0, 0, 0.1871], ["Li", "8l", 0, 0.2357, 0.3463], ["As", "4j", 0.5, 0, 0.324], ["Se", "2b", 0, 0.5, 0.5]], "relaxed_in": "r²SCAN", "starting_structure": "a calculated one from the Alexandria database"}, "ground_state": {"method": "r²SCAN", "program": "our DFT code", "energy_above_hull_meV_per_atom": 38, "magnetic_order": "none"}, "run_times": {"this_property": ["Our DFT code, r²SCAN single point with Bader charges (11 atoms, 240 k-points): 18 s on 4 vCPUs (Intel Xeon)."]}}